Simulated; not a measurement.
{"formula": "Sr11Al4Sn3", "space_group": "Fm-3m", "property": "dilute substitutional solute", "of": {"solute": "La"}, "method": {"name": "r²SCAN supercell, relaxed in a fixed cell and corrected for its strain", "program": "dft", "known_error": "In pure non-magnetic metals, plain r²SCAN missed 22 measured heats of solution by 0.13 eV on average and up to 0.5, 32 changes of volume by 0.6 Å³ and up to 3.8, with transition metals' the worst, and 18 bindings with a vacancy by 0.07 eV and up to 0.2, and all three heats at saturation were 0.3 to 0.7 eV too high; no compound was checked; no magnet was checked in this functional."}, "notes": ["An element's sites are numbered in the order in which the structure lists them.", "The values leave out spin–orbit coupling."], "caution": "The crystal's structure or ground state is in some doubt; see the notes after the results.", "structure": {"cell": {"a": 17.402}, "sites": [["Sr", "4a", 0, 0, 0], ["Sr", "4b", 0.5, 0.5, 0.5], ["Sr", "32f", 0.3711, 0.3711, 0.3711], ["Sr", "48h", 0, 0.1661, 0.1661], ["Al", "32f", 0.1949, 0.1949, 0.1949], ["Sn", "24e", 0.2834, 0, 0]], "relaxed_in": "r²SCAN", "starting_structure": "a calculated one from the Materials Project"}, "values": {"heat_of_solution_from_its_element_eV": null, "heat_of_solution_at_saturation_eV": null, "change_of_volume_Å3_per_solute_atom": null}, "ground_state": {"method": "r²SCAN", "program": "dft", "energy_above_hull_meV_per_atom": 11, "magnetic_order": "ferromagnetic", "kind_of_order_is_decided_in_this_method": false}, "notes_on_the_results": {"notes": ["One atom of La took the place of one of Sr or Al or Sn in a ferromagnetic supercell of 72 atoms that repeats every 12.3 Å, and the atoms were relaxed in the fixed cell. Each of nine unlike sites was calculated.", "With the La on Sr4, a check fails. The crystal itself has a lower form, into which the defect lets it relax. With the atom put back, the supercell of 72 atoms relaxes to 4 meV per atom under the crystal, or 0.26 eV in all. There Sr has moved furthest, by 0.09 Å, and to within 0.1 Å the space group is Cm. In a metal, so small a gain may come from the sampling of k-points. With the La on Sr4, a check fails. The crystal itself has a lower form, into which the defect lets it relax. With the atom put back, the supercell of 72 atoms relaxes to 3 meV per atom under the crystal, or 0.25 eV in all. There Sn has moved furthest, by 0.08 Å, and to within 0.1 Å the space group is I4/mmm. In a metal, so small a gain may come from the sampling of k-points. With the La on Sr3, a check fails. The crystal itself has a lower form, into which the defect lets it relax. With the atom put back, the supercell of 72 atoms relaxes to 4 meV per atom under the crystal, or 0.27 eV in all. There Sr has moved furthest, by 0.08 Å, and to within 0.1 Å the space group is R-3m. In a metal, so small a gain may come from the sampling of k-points. It changes the moments of atoms over 6.0 Å away by up to 0.4 μB, so the supercell has left the crystal's magnetic state. With the La on Sr3, a check fails. The crystal itself has a lower form, into which the defect lets it relax. With the atom put back, the supercell of 72 atoms relaxes to 3 meV per atom under the crystal, or 0.21 eV in all. There Sn has moved furthest, by 0.09 Å, and to within 0.1 Å the space group is C2/m. In a metal, so small a gain may come from the sampling of k-points. With the La on Sr1, a check fails. The crystal itself has a lower form, into which the defect lets it relax. With the atom put back, the supercell of 72 atoms relaxes to 4 meV per atom under the crystal, or 0.26 eV in all. There Sn has moved furthest, by 0.10 Å, and to within 0.1 Å the space group is Cm. In a metal, so small a gain may come from the sampling of k-points. With the La on Sr2, a check fails. The crystal itself has a lower form, into which the defect lets it relax. With the atom put back, the supercell of 72 atoms relaxes to 4 meV per atom under the crystal, or 0.26 eV in all. There Sr has moved furthest, by 0.07 Å, and to within 0.1 Å the space group is R-3m. In a metal, so small a gain may come from the sampling of k-points. It changes the moments of atoms over 6.5 Å away by up to 0.5 μB, so the supercell has left the crystal's magnetic state. So the numbers below are only as calculated, and none counts as a value.", "Its heat of solution on Sr4 is −0.06 eV, counted from double hcp La (space group P6_3/mmc), so dissolving it gives off heat. That is for the growth of the host that favours the solute most, with a chemical potential, counted from the element at 0 K, of 0.00 eV for Sr, in equilibrium with elemental Sr. The heat would be −0.03 eV on Sr4, 0.04 eV on Sr3, 0.04 eV on Sr3, 0.12 eV on Sr1, 0.44 eV on Sr2, 1.31 eV on Al, 1.32 eV on Sn and 1.38 eV on Al, in the growth that favours each. At saturation the heat on Sr4 is 0.52 eV, with chemical potentials, counted from the elements at 0 K, of −0.58 eV for La and 0.00 eV for Sr, in equilibrium with elemental Sr, solid Sr₈Al₇ from the Materials Project and solid LaAl₂ from the Materials Project. The higher the heat at saturation, the less dissolves.", "With the La on Sr4, relaxing moves the nearest atoms: 2 Al by 0.07 Å inwards on average; 2 Sn by 0.07 Å inwards; 5 Sr by up to 0.17 Å inwards. The La ends 0.13 Å off the site, and as nearest neighbours has 2 Al at 3.44 Å, 2 Sn at 3.44 Å and 5 Sr at 3.78 to 4.00 Å. By the cell's stress and the host's bulk modulus, each atom of La would shrink the crystal by 5.4 Å³, or 15% of a mean atom's volume. The solute is set against the supercell relaxed without it, which lies 0.26 eV under the undistorted crystal. The La has a moment of 0.37 μB, along the host's. It changes the crystal's net moment by −1.57 μB.", "With the La on Al, a check fails. The crystal itself has a lower form, into which the defect lets it relax. With the atom put back, the supercell of 72 atoms relaxes to 4 meV per atom under the crystal, or 0.25 eV in all. There Sr has moved furthest, by 0.08 Å, and to within 0.1 Å the space group is Cm. In a metal, so small a gain may come from the sampling of k-points. It changes the moments of atoms over 5.0 Å away by up to 0.4 μB, so the supercell has left the crystal's magnetic state. With the La on Sn, a check fails. The crystal itself has a lower form, into which the defect lets it relax. With the atom put back, the supercell of 72 atoms relaxes to 4 meV per atom under the crystal, or 0.28 eV in all. There Sr has moved furthest, by 0.11 Å, and to within 0.1 Å the space group is Cm. In a metal, so small a gain may come from the sampling of k-points. With the La on Al, a check fails. The crystal itself has a lower form, into which the defect lets it relax. With the atom put back, the supercell of 72 atoms relaxes to 4 meV per atom under the crystal, or 0.25 eV in all. There Sr has moved furthest, by 0.09 Å, and to within 0.1 Å the space group is Fm-3m. In a metal, so small a gain may come from the sampling of k-points. That bears only on a much dearer site's figure.", "No site between the atoms was calculated. Each cell was relaxed again after the La had been pushed 0.3 Å off its place, so that no symmetry could hold it. That lowered the cell's energy by 0.11 eV for the lone La on Sr1, and the results above are for that form. A lower form may still have been missed. Zero-point motion and the entropy of vibrations are left out.", "The remaining notes are on the crystal's structure and ground state.", "The magnetic order is undecided, since the lowest states are too close to rank with confidence. DFT often gives a metal weak moments that the real one lacks, so this one's may not be real.", "A distortion to a lower symmetry strains the crystal by up to 0.3% and shifts atoms by up to 0.05 Å, which is averaged out in the structure that is given."]}, "run_times": {"this_property": ["Choice of a supercell: 2 s on 16 vCPUs (AMD EPYC).", "r²SCAN single point, 24 runs (72 atoms, 64 k-points, spin-polarised): 93 s to 56 min each on 16 vCPUs, summing to 5.3 h.", "r²SCAN relaxation in a fixed cell, 38 runs (72 atoms, 16 k-points, spin-polarised): from 55 s (4 steps) to 56 min (9 steps) on 16 vCPUs, summing to 7.4 h.", "Together these used 204 vCPU-hours.", "Its runs, timed or not, include those on the perfect crystal, but not any shared ones behind its elements' energies and its competing phases."]}}